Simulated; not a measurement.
{"material": "amorphous SiO₂/largely crystalline HfO₂ with an oxide layer of 50% Gd and 50% La", "family": "dipole layers between amorphous silica and largely crystalline hafnia", "design": {"dopant": "La", "codopant": "Gd", "share": 50}, "added_cations_1e14_per_cm2": {"Gd": 3.63, "La": 3.63}, "method": "Learned potentials made this structure. NEP89 quenched the two films, and PET-MAD relaxed them, and then, with every mass set to 25 u, melted the middle of the stack at 5000 K, held it at 3200 K for 4.5 ps, cooled it to 1400 K in 9 ps and then to 100 K, and relaxed it. r²SCAN in VASP at 420 eV (PAW, Γ point, dipole correction) then relaxed it for up to 12 steps, towards 0.12 eV/Å. Atoms tagged 0 stayed where the potentials put them, and those tagged 2 moved as one body. A threshold shift is the vacuum step of a blank, which is the same stack with a layer of HfO₂, less this stack's. The learned potential is poor for open 4f shells, so it melted Y in place of Gd, and only the DFT relaxation tells the two apart. There Gd is trivalent, with its 4f electrons held in the core, so their levels are left out of the gap. Our DFT code has no PAW file of Eu, Gd or Yb with 4f in the core, so VASP calculated these cells. The undoped ones are our DFT code's.", "check_against_measurements": "This method missed its check: for six elements, differences between mean shifts were 0.32 V off, where 0.25 was allowed and predicting no change gives 0.44. That supports a large change's direction, and not its size. The other quantities are unchecked. Measured with Gd alone, in other stacks: about −0.35 V from a cap of unknown dose, though +0.11 V without the gate's silicon overlayer (Caraveo-Frescas et al., Applied Physics Letters, 2012).", "limits": "There is no silicon channel, gate metal or fixed charge, and the layer was put at the interface by hand. The potentials have no explicit long-range electrostatics. PET-MAD's energies favour large dipoles more than r²SCAN's do, so it probably exaggerates differences between layers. The slab's free faces can set its gap. The melt's height is fixed by an assumed volume for each oxide, which the added thickness mostly repeats.", "note": "This is one small glass. Its step scatters from glass to glass by 0.6 to 1.2 V, depending on the layer, so only the mean of many is a prediction. A state's shares are of its weight inside VASP's PAW spheres, and another division would give other shares.", "zero_of_the_shifts": "The blank only adds HfO₂ to HfO₂, which should shift nothing, yet its vacuum step lies 0.26 ± 0.05 V from that of the stack with no layer, for an unknown cause. So the zero of these shifts is unsure by about that much, and those from the blank were mostly more negative than the measured ones.", "threshold_shift_of_all_cells_V": {"mean": -0.617, "standard_error": 0.077, "cells": 128, "mean_from_the_stack_with_no_layer": -0.352}, "r2SCAN": {"vacuum_step_hafnia_less_silica_eV": -0.643, "slab_gap_eV": 4.04, "highest_filled_state_shares": {"O": 0.94, "Si": 0.0, "Hf": 0.06, "La": 0.0, "Gd": 0.0}, "lowest_empty_state_shares": {"O": 0.2, "Si": 0.0, "Hf": 0.79, "La": 0.0, "Gd": 0.0}, "threshold_shift_V": -0.722, "largest_force_left_eV_per_angstrom": 0.228, "dopants": {"Gd": {"effective_coordination_number": 4.52, "oxygen_bond_angstrom": 2.258, "share_of_its_oxygens_on_Si": 0.56, "share_of_its_oxygens_on_Hf": 0.44}, "La": {"effective_coordination_number": 5.69, "oxygen_bond_angstrom": 2.437, "share_of_its_oxygens_on_Si": 0.38, "share_of_its_oxygens_on_Hf": 0.81}}, "Si_O_Si_bridges": 40, "oxygens_on_one_Si": 16, "O_O_bonds": 0}, "structure_from_the_learned_potentials": {"cell_angstrom": [10.5, 10.5, 30.0], "elements": "O O O O O Si Si O Si Si Si Si O O O O O O Si O O O Si O Si Si O Si Si O O O O O O Si O O O O Si O O O O Si Si Si O O O Si Si Si O O O O O O O Si O O O Si O O Si Si O O Hf O O O Hf Hf O O O O Hf O O Hf O O Hf O Hf O O O Hf O O O O O Hf Hf O O O O O O O Hf O O O O O O O Hf Hf Hf Hf O O O O O Hf O O Hf Hf O O Hf Hf O O Hf Hf O Hf Hf O O O O La O O O Gd Gd Gd La Gd O La O O O O O O La", "tags": "00011101110100101100001110110011101000110001010010101100001001111000111112211211212111211122221112222112222221121112112221112222221211211211122111111111111111111111", "positions_angstrom": [[0.65, 7.372, 8.888], [7.923, 1.244, 9.116], [8.606, 9.774, 6.103], [5.878, 9.811, 13.872], [3.027, 0.395, 11.121], [7.388, 7.29, 10.226], [7.054, 9.508, 6.546], [6.646, 6.141, 11.193], [8.207, 2.827, 9.512], [5.742, 4.094, 14.319], [3.577, 5.791, 7.478], [8.252, 8.036, 16.325], [9.646, 9.429, 8.411], [1.666, 3.479, 5.551], [6.611, 8.634, 10.594], [0.365, 2.667, 7.649], [0.71, 1.524, 11.439], [1.714, 3.19, 15.35], [6.63, 6.561, 7.281], [2.725, 1.775, 7.173], [2.504, 6.864, 6.879], [7.392, 6.573, 8.726], [1.813, 9.78, 15.025], [1.998, 0.53, 16.099], [4.152, 1.551, 10.674], [6.426, 0.661, 8.854], [5.27, 0.526, 10.002], [0.31, 3.13, 11.32], [10.016, 9.482, 6.843], [9.395, 3.806, 5.779], [9.621, 3.158, 10.212], [9.003, 7.689, 10.427], [8.487, 0.953, 18.419], [0.58, 0.2, 6.66], [3.258, 9.757, 14.194], [1.262, 1.297, 7.663], [8.175, 3.65, 8.092], [7.003, 2.709, 5.852], [7.045, 3.061, 10.673], [1.584, 4.05, 10.78], [0.353, 3.848, 6.503], [1.536, 0.612, 9.091], [5.041, 6.431, 7.57], [6.736, 3.183, 13.385], [3.737, 4.37, 6.732], [5.165, 6.036, 11.904], [5.783, 1.675, 6.162], [3.136, 2.977, 6.167], [10.434, 3.654, 12.77], [4.432, 2.27, 5.434], [4.352, 3.493, 14.937], [7.929, 3.869, 6.505], [3.042, 4.367, 10.138], [1.405, 0.312, 10.649], [6.676, 9.743, 8.119], [6.801, 7.912, 6.376], [5.627, 1.62, 7.796], [6.175, 0.134, 5.72], [5.219, 5.35, 13.398], [0.434, 5.36, 7.119], [0.163, 8.031, 6.426], [10.194, 8.468, 9.63], [0.583, 9.396, 10.717], [5.012, 1.922, 11.997], [4.423, 7.437, 12.086], [0.928, 6.899, 7.332], [2.892, 5.455, 8.91], [7.207, 5.324, 6.394], [6.674, 2.234, 12.069], [4.728, 9.904, 15.001], [3.616, 2.821, 9.844], [4.111, 4.993, 11.168], [1.294, 8.613, 20.29], [1.586, 0.159, 22.553], [10.33, 8.264, 24.563], [7.324, 9.491, 20.33], [5.457, 10.036, 20.438], [3.333, 1.576, 23.036], [4.802, 0.884, 15.742], [0.51, 1.96, 18.171], [6.834, 0.206, 24.508], [6.732, 1.414, 20.971], [10.331, 6.824, 23.039], [6.011, 3.026, 17.8], [5.965, 4.106, 20.369], [7.804, 4.453, 20.838], [5.082, 7.939, 22.749], [5.296, 0.683, 18.866], [1.687, 5.457, 20.163], [2.097, 10.225, 19.521], [5.082, 9.412, 24.138], [8.593, 5.41, 22.553], [3.332, 0.206, 24.509], [8.579, 7.936, 22.751], [9.957, 3.606, 18.632], [3.508, 1.741, 20.834], [3.527, 4.578, 19.842], [6.828, 8.265, 24.566], [5.082, 2.69, 22.746], [6.834, 5.455, 24.508], [5.083, 4.162, 24.136], [1.68, 1.666, 19.877], [9.761, 7.901, 17.092], [10.335, 5.455, 24.513], [3.333, 5.457, 24.511], [3.333, 8.266, 24.564], [8.594, 0.159, 22.553], [1.585, 5.409, 22.554], [10.335, 0.204, 24.511], [6.98, 4.827, 17.408], [10.029, 9.343, 19.697], [8.583, 2.688, 22.751], [2.874, 6.107, 16.363], [5.414, 5.937, 18.33], [1.895, 7.454, 18.767], [1.582, 7.937, 22.752], [0.116, 6.844, 20.846], [3.182, 2.146, 16.22], [3.331, 6.827, 23.038], [6.83, 6.826, 23.039], [1.583, 9.412, 24.138], [3.125, 6.846, 20.979], [8.739, 2.908, 20.084], [8.792, 3.787, 17.007], [5.087, 0.163, 22.553], [10.334, 3.015, 24.56], [8.583, 9.41, 24.138], [6.831, 3.016, 24.562], [1.585, 2.687, 22.749], [1.585, 4.161, 24.138], [8.584, 0.706, 20.359], [3.335, 3.015, 24.562], [4.883, 8.255, 19.67], [4.948, 6.047, 20.302], [6.832, 1.578, 23.037], [0.917, 3.636, 20.22], [8.395, 8.353, 14.778], [8.586, 4.161, 24.138], [4.769, 2.693, 19.436], [3.162, 2.418, 18.186], [0.936, 6.696, 16.825], [10.334, 1.574, 23.036], [5.084, 5.412, 22.552], [8.366, 5.228, 19.122], [10.472, 1.238, 20.951], [7.696, 9.306, 17.191], [10.19, 10.435, 17.209], [8.665, 1.06, 15.513], [0.432, 10.068, 14.242], [4.87, 8.817, 16.16], [6.779, 0.909, 17.09], [4.02, 7.598, 17.602], [5.15, 9.412, 11.896], [8.383, 7.683, 19.351], [8.703, 10.229, 13.818], [6.892, 6.498, 20.953], [2.539, 5.114, 14.395], [0.6, 5.288, 18.318], [6.712, 4.605, 15.464], [0.4, 5.59, 15.276], [7.555, 6.718, 16.919], [1.684, 8.492, 16.007], [7.561, 0.929, 12.271], [9.805, 3.42, 14.962]]}, "structure_after_r2SCAN": {"cell_angstrom": [10.5, 10.5, 30.0], "elements": "O O O O O Si Si O Si Si Si Si O O O O O O Si O O O Si O Si Si O Si Si O O O O O O Si O O O O Si O O O O Si Si Si O O O Si Si Si O O O O O O O Si O O O Si O O Si Si O O Hf O O O Hf Hf O O O O Hf O O Hf O O Hf O Hf O O O Hf O O O O O Hf Hf O O O O O O O Hf O O O O O O O Hf Hf Hf Hf O O O O O Hf O O Hf Hf O O Hf Hf O O Hf Hf O Hf Hf O O O O La O O O Gd Gd Gd La Gd O La O O O O O O La", "tags": "00011101110100101100001110110011101000110001010010101100001001111000111112211211212111211122221112222112222221121112112221112222221211211211122111111111111111111111", "positions_angstrom": [[0.65, 7.372, 8.888], [7.923, 1.244, 9.116], [8.606, 9.774, 6.103], [6.138, 10.036, 13.794], [3.026, 0.474, 11.127], [7.388, 7.35, 10.2], [7.054, 9.508, 6.546], [6.598, 6.234, 11.145], [8.199, 2.835, 9.499], [5.927, 4.365, 14.29], [3.577, 5.791, 7.478], [8.549, 8.356, 16.197], [9.646, 9.429, 8.411], [1.666, 3.479, 5.551], [6.631, 8.712, 10.548], [0.365, 2.667, 7.649], [0.669, 1.536, 11.419], [1.952, 3.501, 15.217], [6.63, 6.561, 7.281], [2.725, 1.775, 7.173], [2.504, 6.864, 6.879], [7.392, 6.573, 8.726], [2.1, 10.053, 14.893], [2.241, 0.871, 15.88], [4.175, 1.606, 10.682], [6.426, 0.661, 8.854], [5.262, 0.565, 9.99], [0.282, 3.146, 11.284], [10.016, 9.482, 6.843], [9.395, 3.806, 5.779], [9.628, 3.151, 10.151], [9.006, 7.699, 10.415], [8.777, 1.305, 18.304], [0.58, 0.2, 6.66], [3.571, 9.966, 14.104], [1.262, 1.297, 7.663], [8.175, 3.65, 8.092], [7.003, 2.709, 5.852], [7.005, 3.163, 10.59], [1.58, 4.037, 10.765], [0.353, 3.848, 6.503], [1.536, 0.612, 9.091], [5.041, 6.431, 7.57], [6.753, 3.376, 13.303], [3.737, 4.37, 6.732], [5.136, 6.171, 11.864], [5.783, 1.675, 6.162], [3.136, 2.977, 6.167], [10.33, 3.693, 12.69], [4.432, 2.27, 5.434], [4.555, 3.831, 14.978], [7.929, 3.869, 6.505], [3.04, 4.397, 10.164], [1.412, 0.332, 10.66], [6.676, 9.743, 8.119], [6.801, 7.912, 6.376], [5.627, 1.62, 7.796], [6.175, 0.134, 5.72], [5.33, 5.594, 13.381], [0.434, 5.36, 7.119], [0.163, 8.031, 6.426], [10.203, 8.476, 9.636], [0.593, 9.406, 10.712], [5.061, 1.975, 11.988], [4.343, 7.543, 12.052], [0.928, 6.899, 7.332], [2.892, 5.455, 8.91], [7.207, 5.324, 6.394], [6.71, 2.377, 12.032], [5.013, 10.249, 14.928], [3.668, 2.885, 9.847], [4.061, 5.077, 11.224], [1.508, 8.969, 20.188], [1.857, 0.482, 22.399], [10.601, 8.587, 24.409], [7.571, 9.856, 20.188], [5.723, 10.426, 20.31], [3.604, 1.898, 22.882], [5.02, 1.271, 15.55], [0.768, 2.332, 18.032], [7.105, 0.528, 24.354], [6.998, 1.76, 20.83], [10.602, 7.147, 22.885], [6.235, 3.4, 17.668], [6.21, 4.441, 20.215], [8.039, 4.775, 20.711], [5.352, 8.261, 22.595], [5.573, 1.043, 18.716], [1.954, 5.803, 20.036], [2.208, 10.577, 19.284], [5.353, 9.734, 23.984], [8.864, 5.733, 22.399], [3.603, 0.529, 24.355], [8.85, 8.259, 22.597], [10.213, 3.95, 18.542], [3.783, 2.024, 20.678], [3.782, 4.934, 19.679], [7.099, 8.587, 24.412], [5.353, 3.012, 22.592], [7.105, 5.777, 24.354], [5.353, 4.484, 23.982], [1.95, 2.027, 19.731], [10.045, 8.197, 16.974], [10.606, 5.778, 24.359], [3.603, 5.779, 24.357], [3.604, 8.589, 24.41], [8.864, 0.481, 22.399], [1.856, 5.731, 22.4], [10.605, 0.527, 24.357], [7.243, 5.172, 17.295], [10.238, 9.673, 19.589], [8.854, 3.01, 22.597], [3.143, 6.496, 16.276], [5.711, 6.33, 18.224], [2.106, 7.803, 18.683], [1.853, 8.26, 22.598], [0.381, 7.2, 20.715], [3.405, 2.479, 16.109], [3.602, 7.149, 22.884], [7.101, 7.148, 22.885], [1.854, 9.734, 23.984], [3.397, 7.169, 20.841], [8.999, 3.247, 19.98], [9.001, 4.093, 16.94], [5.358, 0.485, 22.399], [10.605, 3.337, 24.406], [8.854, 9.733, 23.984], [7.102, 3.338, 24.408], [1.856, 3.01, 22.595], [1.856, 4.483, 23.984], [8.855, 1.04, 20.23], [3.606, 3.338, 24.408], [5.125, 8.645, 19.602], [5.211, 6.374, 20.165], [7.102, 1.9, 22.883], [1.19, 3.978, 20.083], [8.677, 8.654, 14.645], [8.857, 4.483, 23.984], [5.03, 3.036, 19.277], [3.405, 2.734, 18.075], [1.212, 7.021, 16.749], [10.605, 1.896, 22.882], [5.354, 5.734, 22.398], [8.62, 5.55, 19.014], [10.743, 1.577, 20.802], [8.046, 9.641, 17.075], [10.528, 10.713, 17.186], [9.061, 1.355, 15.379], [0.795, 10.222, 13.98], [5.212, 9.284, 16.177], [7.073, 1.24, 16.945], [4.249, 8.032, 17.559], [5.185, 9.517, 11.925], [8.592, 8.017, 19.228], [9.052, 10.525, 13.656], [7.147, 6.817, 20.822], [2.796, 5.457, 14.339], [0.853, 5.623, 18.206], [6.983, 4.892, 15.347], [0.682, 5.935, 15.202], [7.819, 7.049, 16.786], [1.969, 8.856, 15.992], [7.704, 1.154, 12.185], [10.066, 3.687, 14.937]]}, "run_times": ["melt and quench of 2 cells with the learned potential PET-MAD, 64 runs (164 atoms): 2,233 to 5,214 s each on 4 vCPUs (AMD EPYC, Intel Xeon).", "r²SCAN relaxation in VASP, 128 runs (164 atoms): 1,324 to 6,794 s each on 16 vCPUs (AMD EPYC, Intel Xeon).", "HSE06 single point in VASP, 4 runs (164 atoms): 1,535 to 2,508 s each on 16 vCPUs (AMD EPYC)."]}